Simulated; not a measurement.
{"formula": "RuIrPd2", "space_group": "R3m", "property": "Mössbauer parameters", "of": {"nucleus": "99Ru"}, "method": {"name": "r²SCAN", "program": "dft", "known_error": "In our tests its isomer shifts missed 11 measured ones by 0.06 mm/s on average, of a range of 1.9."}, "notes": ["The parameters are for atoms at rest. Velocities are for the γ ray of 89.4 keV. The coupling is eQVzz, for the excited level's tabulated quadrupole moment Q of +231 mb (Stone, IAEA, INDC(NDS)-0833, 2021).", "The isomer shift is against Ru metal, from the density at the nucleus by a straight line that is fitted to the measured shifts of 11 sites. Four of those are complex ions, which we calculated in salts of our own choice. We haven't compared this nucleus's calculated couplings with measured ones.", "Spin–orbit coupling is left out, which can move the gradients at and beside Ir. In our tests it moved some heavy elements' by next to nothing, and Bi's in Bi₂Se₃ by over half."], "structure": {"cell": {"a": 2.742, "c": 26.502}, "sites": [["Ru", "3a", 0, 0, 0], ["Ir", "3a", 0, 0, 0.2556], ["Pd", "3a", 0, 0, 0.4165], ["Pd", "3a", 0, 0, 0.8368]], "relaxed_in": "r²SCAN", "starting_structure": "a calculated one from the Alexandria database"}, "values": {"sites": {"Ru": {"isomer_shift_mm_per_s": -0.1, "quadrupole_coupling_mm_per_s": 0.17, "Vzz_1e21_V_per_m2": 2.26, "asymmetry": 0, "Vzz_axis": "along c"}}}, "ground_state": {"method": "r²SCAN", "program": "dft", "energy_above_hull_meV_per_atom": 80, "magnetic_order": "none"}, "notes_on_the_results": {"notes": ["By Löwdin's projections, Ru's d orbitals hold 7.16 electrons, and dxy + dx²−y² − (dxz + dyz)/2 − dz² is +0.12, with z along the axis of Vzz. These counts move charge from anions to cations, so they compare only between sites with like neighbours, and to about 0.03 electron. A positive imbalance makes Vzz more positive, but uneven p orbitals, which aren't counted, often outweigh it."]}, "run_times": {"this_property": ["r²SCAN single point with electric field gradients, 2 runs (4 atoms): 21 s (8,192 k-points) and 39 s (21,296 k-points) on 16 vCPUs.", "r²SCAN single point (4 atoms, 3,456 k-points): 30 s on 4 vCPUs (AMD EPYC).", "Together these used 18 vCPU-minutes."]}}